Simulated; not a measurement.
{"formula": "CaCu2Al5", "space_group": "Immm", "property": "surface energy and work function", "of": {"face": "(1 0 0)", "termination": "CaCu2Al5, with CaCu2Al5 at 1.98 Å beneath it as cut"}, "method": {"name": "r²SCAN on a slab", "program": "dft", "known_error": "In our r²SCAN tests, work functions were 0.2 eV too low on average and up to 0.7 (37 faces of 16 crystals), and five elements' mean surface energies within 21% of measurement; compounds' are untested."}, "notes": ["The surface stress is rough: in our test on one face of a metal, it went from 0.8 to 1.9 N/m with the mesh and the thickness.", "The cut breaks 17.3 Al–Al (2.81 to 2.85 Å), 11.6 Ca–Al (3.35 Å), 11.6 Cu–Al (2.56 Å) and 5.8 Ca–Cu (3.12 Å) bonds per nm², for the two new faces together.", "The slab is bare and stoichiometric. A learned potential (PET-OMat) chose its cut and starting positions, from which r²SCAN relaxed it. A reconstruction may have been missed, and no other thickness was tried."], "values": {"surface_energy_J_per_m2": 1.26, "work_function_eV": 4.3, "tensile_surface_stress_averaged_over_directions_N_per_m": 1.5, "outer_atoms_move_out_from_slab_middle_A": {"Ca": -0.07, "Cu": -0.06, "Al": 0.01}}, "structure": {"cell": {"a": 3.956, "b": 7.225, "c": 9.585}, "sites": [["Ca", "2a", 0, 0, 0], ["Cu", "4j", 0.5, 0, 0.2519], ["Al", "2d", 0.5, 0, 0.5], ["Al", "8l", 0, 0.1872, 0.3463]], "relaxed_in": "r²SCAN", "starting_structure": "a calculated one from the Alexandria database", "slab": {"atoms": 48, "thickness_A": 11.9, "surface_cell": {"a": 7.23, "b": 9.59, "gamma": 90.0}}}, "ground_state": {"method": "r²SCAN", "program": "dft", "energy_above_hull_meV_per_atom": 0, "magnetic_order": "none"}, "run_times": {"this_property": ["The learned potential PET-OMat, first guess at the structure, which DFT may not use (8 atoms): 7 s on 4 vCPUs (Intel Xeon).", "The learned potential PET-OMat, screening and relaxations of candidate slabs, 3 runs (at most 112 atoms): from 34 s (1 face) to 3.1 min (13 faces) on 16 vCPUs (AMD EPYC), summing to 4.5 min.", "r²SCAN relaxation in a fixed cell, 4 runs (cell with vacuum, 4 steps): from 39 s (48 atoms, 20 k-points) to 73 s (24 atoms, 60 k-points) on 16 vCPUs (Intel Xeon), summing to 3.9 min.", "r²SCAN single point, 8 runs: from 16 s (8 atoms, 1,728 k-points) to 63 s (48 atoms, 48 k-points, cell with vacuum) on 16 vCPUs, summing to 5.6 min.", "Together these used 3.8 vCPU-hours.", "These runs were for 4 cuts of its faces together."]}}